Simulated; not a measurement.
{"formula": "CaInBi4", "space_group": "Cmcm", "property": "Bader charges", "method": {"name": "r²SCAN+rVV10, with Bader's analysis of the density", "program": "our DFT code", "known_error": "In our tests on over 100 crystals, our DFT code's and VASP's mean charges of an element differed by 0.01 e in the median, and by about 0.3 e at most, in perchlorates, where our DFT code's match a calculation with all the electrons."}, "notes": ["Sites are numbered by element in the order of the structure's list, and are given only where an element's atoms differ by 0.05 e or more.", "A Bader charge is not an oxidation state: in a salt it's usually smaller, and in an alloy it also counts how the atoms share the space.", "Our own script averages the atoms' charges, and gives any maximum of the density on a bond between two like atoms of a non-metal or metalloid to those atoms.", "Electrons between the atoms, as in an electride, count as an atom's unless the density has a maximum there.", "The values leave out spin–orbit coupling."], "caution": "The crystal's structure or ground state is in some doubt; see the notes after the results.", "structure": {"cell": {"a": 6.66, "b": 18.138, "c": 6.235}, "sites": [["Ca", "4c", 0, 0.1795, 0.25], ["In", "4c", 0, 0.675, 0.25], ["Bi", "8g", 0.2382, 0.5149, 0.25], ["Bi", "8g", 0.2685, 0.3374, 0.25]], "relaxed_in": "r²SCAN+rVV10", "starting_structure": "a calculated one from the Alexandria database"}, "values": {"mean_charges_e": {"Ca": 1.36, "In": -0.04, "Bi": -0.33}, "charges_of_unlike_sites_e": {"Bi1": -0.13, "Bi2": -0.53}, "mean_basin_volumes_Å3": {"Ca": 15.6, "In": 29.2, "Bi": 35.9}}, "ground_state": {"method": "r²SCAN+rVV10", "program": "our DFT code", "energy_above_hull_meV_per_atom": 122, "magnetic_order": "none"}, "notes_on_the_results": {"notes": ["The remaining notes are on the crystal's structure and ground state.", "The crystal's relaxation moved far from the starting structure."]}, "run_times": {"this_property": ["Our DFT code, r²SCAN+rVV10 single point with Bader charges (12 atoms, 240 k-points): 9 s on 16 vCPUs (AMD EPYC)."]}}